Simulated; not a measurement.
{"formula": "ScPtAl4Ge2", "space_group": "R-3m", "property": "optical response and colour of a metal", "method": {"name": "r²SCAN", "program": "dft", "known_error": "In our tests on 21 metals, its reflectance near 633 nm missed the measured one by 4 percentage points in the median, but by 19 to 28 in copper, TiN and AuAl₂, and in an earlier test by 38 in VN."}, "notes": ["The spectrum is that of independent particles, without local fields or spin–orbit coupling. The free electrons' damping isn't calculated, but taken as 0.1 eV. The transitions between bands are smeared by 0.1 eV, and their lifetimes, which would smooth peaks and dips, are left out.", "A reflectance is a flat surface's at normal incidence, and the colour is that of its mirror reflection in daylight. They and ε are means over polarisations. The film is free-standing and has that mean ε, and the sunlight is AM1.5G. The sphere is far smaller than the wavelength, and a value for a range is a mean over photon energy.", "The lowest plasmon is taken as the first energy at which ε₁ rises through zero with an ε₂ under 2, or under 5 if that zero is sharp. The strongest peak of energy loss can lie far higher. Over 8 eV ε₁ often grazes zero, so the plasmon can be many eV wide, and another zero could have counted. Its energy hasn't been tested against measurement."], "structure": {"cell": {"a": 4.114, "c": 30.373}, "sites": [["Sc", "3a", 0, 0, 0], ["Pt", "3b", 0, 0, 0.5], ["Al", "6c", 0, 0, 0.1929], ["Al", "6c", 0, 0, 0.4171], ["Ge", "6c", 0, 0, 0.2818]], "relaxed_in": "r²SCAN", "starting_structure": "a guess, made by putting other elements into another crystal's structure, and relaxing or resizing it with learned potentials"}, "values": {"unscreened_plasma_energy_of_free_electrons_eV": 3.86, "least_unscreened_plasma_energy_over_polarisations_eV": 2.68, "polarisation_of_plasmon_and_onset": "across c", "lowest_plasmon_eV": 16.77, "interband_onset_eV": null, "reflectance_percent": {"450 nm": 53, "550 nm": 56, "633 nm": 53, "650 nm": 52}, "permittivity_at_633_nm": {"ε1": 12, "ε2": 26}, "interband_ε2": {"0.5 eV": 13, "0.75 eV": 19, "1 eV": 18, "1.25 eV": 16, "1.5 eV": 19, "2 eV": 26, "3 eV": 13, "5 eV": 12}, "colour_CIELAB": {"L*": 79, "a*": -3, "b*": 3, "C*": 4}, "sunlight_absorbed_by_an_opaque_piece_percent": 48, "daylight_through_a_10_nm_film_percent": 17, "width_of_hyperbolic_range_eV": 0.0, "absorption_of_a_small_sphere_in_water_um2_per_um3": {"400 to 700 nm": 13, "700 to 1350 nm": 4.8}, "mean_interband_ε2_from_800_to_2500_nm": 18}, "ground_state": {"method": "r²SCAN", "program": "dft", "energy_above_hull_meV_per_atom": 0, "magnetic_order": "none"}, "notes_on_the_results": {"notes": ["The free electrons' plasma energy is 3.86 eV (4.3 across c and 2.7 along c). The plasmon is given for light polarised across c, where the crystal conducts best. That polarisation's ε₁ first rises through zero at 0.92 eV, but with an ε₂ of 19 that is too damped to count as a plasmon. The lowest zero that is sharp, or has little loss, is the plasmon at 16.77 eV.", "Up to 8 eV, the mean ε₂ of the transitions between bands has a local peak of 27 at 2.1 eV. For light polarised across c, the ε₂ of the transitions between bands is already over 1 at 0.3 eV, the lowest energy that is looked at, so no onset is given. A clear window, in which it stays under 1 just above the plasmon, is looked for only where the plasmon lies under 5 eV.", "The absorption of a small sphere of it in water has no strong, clear peak between 0.5 and 5 eV, but rises to 44 μm² per μm³ by 5 eV. The sphere's plasmon needs ε₁ near −3.5 and a small ε₂.", "From 2.93 eV to 3.55 eV, ε₁ is negative for one polarisation and positive for another, and that is the widest of several such stretches. But to count as hyperbolic it has to be larger in size than ε₂ in both, and no such range is 0.05 eV wide. Within that stretch it comes nearest at 3.15 eV, where ε is 2.5 + 11i across c and −2.9 + 14i along c."]}, "run_times": {"this_property": ["r²SCAN single point with independent-particle optics (8 atoms, 512 k-points, 54 empty bands, k·p interpolation between the k-points): 7.0 min on 4 vCPUs (AMD EPYC)."]}}